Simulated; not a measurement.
{"formula": "Rb2NbCl6", "space_group": "I4/mmm", "property": "magnetic ground state among collinear orders", "method": {"name": "r²SCAN+rVV10", "program": "dft", "known_error": "On insulators without a U in our tests, it told rightly whether a magnet has a net moment or is an antiferromagnet in 124 of 135, missed measured ordered moments by 0.4 μB on average, and gave an order to 9 of 22 that really have none. Its competing phases and elements may have used one too. Put on one zero, their energies agreed within 0.13 meV per atom in nine of ten, but about one magnetic run in fifty ended in another state."}, "notes": ["The moments are spins alone, and a site's is that within a sphere whose radius is about 0.4 of its atom's shortest bond. That holds only a third to three quarters of a 4d or 5d ion's spin.", "Without a U, the gap in r²SCAN+rVV10 of a compound with moments on an open d shell can be several times too narrow."], "caution": "Some of these results are doubtful; see the notes after them.", "structure": {"cell": {"a": 7.217, "c": 9.487}, "sites": [["Rb", "4d", 0, 0.5, 0.25], ["Nb", "2a", 0, 0, 0], ["Cl", "4e", 0, 0, 0.2507], ["Cl", "8h", 0.2393, 0.2393, 0]], "relaxed_in": "r²SCAN+rVV10", "starting_structure": "a calculated one from the Materials Project"}, "values": {"magnetic_order": "antiferromagnetic", "kind_of_order_is_decided_in_this_method": true, "net_moment_μB_per_formula_unit": 0.0, "site_moments_μB": {"Nb": [0.61, -0.61]}, "list_of_orders": [{"order": "the ground state's order (spins opposed in half of the Nb–Nb pairs at 6.97 Å and all at 7.22 Å)", "energy_meV_per_magnetic_atom": -4.5}, {"order": "spins opposed in half of the Nb–Nb pairs at 6.97 Å and half at 7.22 Å", "energy_meV_per_magnetic_atom": -2.2}, {"order": "parallel spins", "energy_meV_per_magnetic_atom": 0}, {"order": "spins opposed in all of the Nb–Nb pairs at 6.97 Å and none at 7.22 Å", "energy_meV_per_magnetic_atom": 0.4}]}, "ground_state": {"method": "r²SCAN+rVV10", "program": "dft", "energy_above_hull_meV_per_atom": 0}, "notes_on_the_results": {"notes": ["By their coarse meshes of k-points, the list's energies can be several meV off.", "Spins are opposed in half of the Nb–Nb pairs at 6.97 Å and in all at 7.22 Å. The spins form alternating (110) layers, 5.1 Å apart.", "This is the lowest state found from five collinear starts. The list's distances and energies, per Nb, are from rougher runs with fewer k-points, on the structure relaxed from parallel spins. With the full k-points, and relaxed only where that promised a gain, this state lies 4.5 meV per Nb below parallel spins. Relaxing this order promised next to no gain, so its structure is the one to which the parallel start relaxed. The list leaves out the state without moments, which lies at +353."]}}